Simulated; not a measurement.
{"formula": "SiP", "space_group": "Cmc2_1", "property": "the band gap in LAK, TASK, mTASK or HLE17, semilocal stand-ins for a hybrid", "method": {"name": "a meta-GGA made for gaps, starting from the crystal as relaxed in r²SCAN+rVV10", "program": "VASP 6.6.1", "settings": {"functional": "HLE17"}, "run_in": "HLE17", "in_general": "Each meta-GGA is self-consistent on the ground state's structure and magnetic order, without spin–orbit coupling. Against measured gaps, our mean signed errors for s–p semiconductors and for insulators over 4.5 eV were: TASK +0.1 and −0.5 eV, mTASK +0.4 and +0.5, LAK −0.2 and −2.4, HLE17 −0.3 and −1.7, and r²SCAN −0.6 and −2.5. All were low for oxides with empty d shells, and TASK averaged −0.7 in oxides and fluorides. VASP gives the levels, and our own scripts find the band edges. Any check in GPAW calls Libxc through a wrapper of our own for LAK and HLE17, and makes some of its PAW files afresh.", "caveats": ["HLE17's authors scaled its exchange and correlation empirically, partly to match semiconductors' measured band gaps, and this crystal may have been among those used."]}, "structure": {"cell": {"a": 3.518, "b": 20.508, "c": 13.827}, "sites": [["Si", "4a", 0, 0.0599, 0], ["Si", "4a", 0, 0.1707, 0.0416], ["Si", "4a", 0, 0.2021, 0.6129], ["Si", "4a", 0, 0.205, 0.4438], ["Si", "4a", 0, 0.4326, 0.9288], ["Si", "4a", 0, 0.4356, 0.0981], ["P", "4a", 0, 0.0004, 0.6401], ["P", "4a", 0, 0.1138, 0.3521], ["P", "4a", 0, 0.2311, 0.9018], ["P", "4a", 0, 0.3106, 0.6423], ["P", "4a", 0, 0.3444, 0.1897], ["P", "4a", 0, 0.4589, 0.3993]], "relaxed_in": "r²SCAN+rVV10", "starting_structure": "a measured one from the Crystallography Open Database"}, "values": {"band_gap_in_HLE17_in_eV": 2.04, "excess_of_the_least_direct_gap_over_the_band_gap_in_HLE17_in_eV": 0}, "notes_on_the_results": {"notes": ["Band gap in HLE17, by VASP, on the structure that r²SCAN+rVV10 gave: 2.04 eV, direct, at Γ.", "Band gap in r²SCAN+rVV10 itself, by our DFT code in the ground state: 1.41 eV, indirect, from a point near k = (0.07, 0.11, 0) to a point near k = (0.36, 0.93, 0). Here k is in the reciprocal axes of the conventional cell."]}, "run_times": {"this_calculation": ["VASP, HLE17 ground state and band-edge search (24 atoms, 20 k-points): 12 min on 16 vCPUs (Intel Xeon)."]}}